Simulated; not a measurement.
{"formula": "CaB2O2(OH)4", "space_group": "C2/c", "property": "relaxed structure and formation energy", "method": {"name": "r²SCAN", "program": "dft", "known_error": "On oxides and halides in our tests, it missed measured formation enthalpies by 0.07 eV per atom and volumes by 1% on average. Its competing phases and elements may have used any of our builds. Put on one zero, their energies agreed within 0.13 meV per atom in nine of ten, but about one magnetic run in fifty ended in another state."}, "notes": ["The hull is built from a list of measured and predicted phases of these elements, in the same method. Most of those were relaxed by a learned potential and then loosely by DFT, which in a few left the potential's cell as it was.", "The formation energy leaves out zero-point energy, which matters with so much hydrogen.", "A label such as H1 counts that element's sites, in the structure's order.", "The formation energy is relative to fcc Ca, H₂ molecules, α-rhombohedral B and O₂ molecules.", "The gap in r²SCAN is typically 20 to 30% too narrow, by our tests."], "values": {"formation_energy_eV_per_atom": -2.072, "energy_above_hull_meV_per_atom": 1, "cohesive_energy_eV_per_atom": 5.21, "band_gap_eV": 6.37, "gap_is_direct": false, "least_direct_gap_eV": 6.52, "density_g_per_cm3": 2.55, "volume_Å3_per_atom": 8.11, "magnetic_order": "none", "dimensions_of_bonding": 3, "is_polar": false, "nearest_neighbours_Å": {"H–O": 0.97, "B–O": 1.45, "Ca–O": 2.34}, "neighbours": {"Ca": "8 O (6 at 2.34 to 2.45 and 2 at 2.82 Å)", "H1": "1 O at 0.98 Å, facing 1 O at 1.80 Å (O–H···O 155°)", "H2": "1 O at 0.97 Å, facing 1 O at 2.18 Å (O–H···O 168°)", "B": "4 O at 1.45 to 1.51 Å", "O1": "1 H at 0.97 Å, 1 B at 1.49 Å and 2 Ca at 2.45 and 2.82 Å", "O2": "1 H at 0.98 Å, 1 B at 1.51 Å and 1 Ca at 2.44 Å", "O3": "2 B at 1.45 and 1.46 Å (124° apart) and 1 Ca at 2.34 Å"}, "lowest_mixture_of_other_formulas": [{"formula": "Ca3[B3O3(OH)6]2·2H2O", "space_group": "C2/c", "share_of_atoms": 0.692, "formation_energy_eV_per_atom": -1.938}, {"formula": "CaB3O4(OH)3", "space_group": "P2_1/c", "share_of_atoms": 0.215, "formation_energy_eV_per_atom": -2.289, "structure_is_from": "the Materials Project"}, {"formula": "CaBO2(OH)", "space_group": "P2_1/c", "share_of_atoms": 0.092, "formation_energy_eV_per_atom": -2.575, "structure_is_from": "the Materials Project"}], "energy_above_that_mixture_meV_per_atom": 1}, "measured": ["Measured at an unlisted temperature: a = 10.026 Å, b = 9.558 Å, c = 4.440 Å and β = 91.31° (Kristallografiya 21, 592, 1976; COD 1539111). The relaxed volume is 0.8% smaller. In the measured cell, the relaxed fractional coordinates put every atom but H within 0.03 Å of its measured place, and every H within 0.29 Å. A measured place of H is often rough, above all where it was found with X-rays, which hardly see H and put it too near the atom that it is bonded to.", "Measured: density 2.54 g/cm³ (vimsite).", "Measured: volume 8.18 Å³/atom (diffraction)."], "structure": {"cell": {"a": 10.02, "b": 9.524, "c": 4.42, "beta": 90.97}, "sites": [["Ca", "4e", 0, 0.2101, 0.25], ["H", "8f", 0.1149, 0.4759, 0.369], ["H", "8f", 0.2025, 0.2801, 0.7262], ["B", "8f", 0.2082, 0.0689, 0.8113], ["O", "8f", 0.1429, 0.2007, 0.7061], ["O", "8f", 0.142, 0.4166, 0.1997], ["O", "8f", 0.1669, 0.049, 0.1238]], "relaxed_in": "r²SCAN", "before_relaxation": {"source": "a measured one from the Crystallography Open Database", "space_group": "C2/c", "cell": {"a": 10.026, "b": 9.558, "c": 4.44, "beta": 91.31}, "sites": [["Ca", "4e", 0, 0.2081, 0.25], ["H", "8f", 0.113, 0.467, 0.355], ["H", "8f", 0.199, 0.253, 0.702], ["B", "8f", 0.2079, 0.0688, 0.8075], ["O", "8f", 0.1422, 0.2002, 0.7035], ["O", "8f", 0.1422, 0.4154, 0.1998], ["O", "8f", 0.1663, 0.0481, 0.1181]]}}, "notes_on_the_results": {"notes": ["DFT reaches this structure both by itself and after a learned potential has taken the relaxation's first steps. No distortion of lower symmetry was looked for, except any that an order of spins or orbitals brings, so the crystal may be unstable against one.", "Through its 8 O, Ca shares edges with 2 Ca and 2 B, and corners with 6 B. Through its 4 O, B shares an edge with 1 Ca, and corners with 3 Ca and 2 B (B–O–B 124°).", "Another structure of this formula, in space group P2_1/c, lies 1 meV per atom below the crystal, which counts as a tie, and its volume is about 2% smaller.", "The relaxed crystal is itself among the listed phases, one from the Materials Project, and the Materials Project or the COD lists a sample in its space group.", "No moments survive from a start with parallel spins.", "The band gap is indirect, from a point near k = (0.11, 0, −0.44) to Γ. The least direct gap lies at Γ. Here k is in the reciprocal axes of the conventional cell."]}, "run_times": {"relaxation_and_ground_state": ["r²SCAN single point, 2 runs (26 atoms, 40 k-points, spin-polarised): 20 to 21 s each on 4 vCPUs (AMD EPYC).", "r²SCAN single point (26 atoms, 180 k-points): 8 s on 16 vCPUs (AMD EPYC).", "r²SCAN relaxation, 2 runs (26 atoms): 8 s (40 k-points, 5 steps) and 10 s (24 k-points, 8 steps) on 16 vCPUs (AMD EPYC).", "r²SCAN single point with band energies (26 atoms, 40 k-points, bands at 97 k-points): 9 s on 16 vCPUs (AMD EPYC).", "r²SCAN single point with band energies, 2 runs (26 atoms, 40 k-points, bands at 15 k-points): 16 to 19 s each on 4 vCPUs (AMD EPYC).", "Together these used 14 vCPU-minutes."]}}